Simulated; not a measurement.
{"formula": "Ca3AlN3", "space_group": "P2_1/c", "property": "point defect", "of": {"defect": "N vacancy", "site": ["N", "4e", 0.3397, 0.0685, 0.6762]}, "method": {"name": "HSE06 supercell at one k-point, with the atoms held where r²SCAN left them after a search in PBEsol, and corrected for its size", "program": "VASP 6.6.1, with our DFT code for the band gap and the permittivities, and pydefect 0.10.1 for the correction", "known_error": "Seven anion vacancies' levels were 0.5 eV from measured ones on average."}, "notes": ["VASP then ran HSE06 on six of the defect's structures and on the perfect cell, with the atoms held. Those are the states that were stable in r²SCAN or might become so, and the hybrid hasn't tested any other charge. The valence-band top is the perfect cell's highest level, moved by r²SCAN's step from its k-point to the true top, and the gap of 3.6 eV is HSE06's by our DFT code.", "Each charge's spin was chosen at a k-point that splits degenerate levels, and in PBEsol unless another came close there, so a higher one may be the true one.", "The remaining notes are on the crystal's structure and ground state.", "The gap in r²SCAN is typically 20 to 30% too narrow, by our tests."], "caution": "Some of these results are doubtful; see the notes after them.", "structure": {"cell": {"a": 6.854, "b": 6.099, "c": 9.761, "beta": 93.83}, "sites": [["Ca", "4e", 0.076, 0.1419, 0.1495], ["Ca", "4e", 0.3529, 0.7175, 0.8047], ["Ca", "4e", 0.3729, 0.2069, 0.9238], ["Al", "4e", 0.1601, 0.5904, 0.0601], ["N", "4e", 0.1033, 0.0389, 0.3823], ["N", "4e", 0.2585, 0.6242, 0.5288], ["N", "4e", 0.3397, 0.0685, 0.6762]], "relaxed_in": "r²SCAN", "starting_structure": "a calculated one from the Materials Project"}, "values": {"host_band_gap_eV": 3.64, "stable_charges": [3, 2, 1, 0, -1], "transition_levels": [{"charges": "+3/+2", "above_valence_band_eV": 0.41, "below_conduction_band_eV": 3.23}, {"charges": "+2/+1", "above_valence_band_eV": 1.2, "below_conduction_band_eV": 2.44}, {"charges": "+1/0", "above_valence_band_eV": 3.24, "below_conduction_band_eV": 0.4}, {"charges": "0/-1", "above_valence_band_eV": 3.45, "below_conduction_band_eV": 0.19}]}, "ground_state": {"method": "r²SCAN", "program": "our DFT code", "energy_above_hull_meV_per_atom": 0, "magnetic_order": "none"}, "notes_on_the_results": {"notes": ["Charges from +3 to −3 were calculated, in a supercell of 112 atoms whose images lie 12.2 Å apart. There, at one mean-value k-point, away from Γ, VASP relaxed 20 defect structures with PBEsol, and then, with r²SCAN, the best at each charge that the defect held. A relaxation stops, often at its first step in the second functional, once it is predicted to gain under 4 meV more in the first or 8 meV in the second, and that gain is counted. One that runs out of steps may have up to 50 meV left. The size correction (after Kumagai and Oba) uses a static permittivity of 15 to 22 by axis. Of three sites it is on the one that is lowest at a charge of +3, by 0.05 and 0.19 eV in PBEsol. Its other charges were started only there, and on another site its levels may differ.", "As the Fermi level rises through the gap, the defect's charge goes from +3 to +2, then +1, then 0, then −1. (+3/+2) lies 0.41 eV above the valence-band top and 3.23 eV below the conduction-band bottom. (+2/+1) lies 1.20 eV above the valence-band top and 2.44 eV below the conduction-band bottom. (+1/0) lies 3.24 eV above the valence-band top and 0.40 eV below the conduction-band bottom. (0/−1) lies 3.45 eV above the valence-band top and 0.19 eV below the conduction-band bottom.", "Counting from the valence-band top, the study from r²SCAN's energies, in the same gap, has (+3/+2) at 0.46 eV; (+2/+1) at 1.30 eV; (+1/0) at 3.16 eV; (0/−1) at 3.38 eV.", "At a charge of +3, its nearest Al (at first 1.88 Å away) moves about 0.25 Å outwards, and its nearest Ca (at first 2.29 Å away) moves about 0.05 Å outwards. At a charge of +2, with one unpaired electron and 53% of the atoms' spin on three N and one Ca, its nearest Al (at first 1.88 Å away) moves about 0.1 Å outwards, and its nearest Ca (at first 2.29 Å away) moves by under 0.05 Å on average. At a charge of +1, its nearest Al (at first 1.88 Å away) moves by under 0.05 Å on average, and its nearest Ca (at first 2.29 Å away) moves by under 0.05 Å on average. At a charge of 0, with one unpaired electron and 54% of the atoms' spin on four Ca, its nearest Al (at first 1.88 Å away) moves about 0.05 Å inwards, and its nearest Ca (at first 2.29 Å away) moves about 0.15 Å inwards. At a charge of −1, with two unpaired electrons and 52% of the atoms' spin on four Ca, its nearest Al (at first 1.88 Å away) moves about 0.1 Å inwards, and its nearest Ca (at first 2.29 Å away) moves about 0.2 Å inwards.", "The charge 0 is stable by only 0.10 eV, which is within this method's error, so it may not be stable at all. HSE06 often makes so wide a gap too narrow, by a few tenths of an eV or, in the widest, by over 2 eV, so levels may lie further from one edge or both than is given, and one just inside the true gap may be missed."]}, "run_times": {"this_property": ["Our DFT code, r²SCAN single point (28 atoms, 24 k-points): 16 s on 4 vCPUs (AMD EPYC).", "Our DFT code, HSE06 single point with band energies (28 atoms, 18 k-points, bands at 6 k-points): 2.1 min on 16 vCPUs (AMD EPYC).", "Our DFT code, r²SCAN single point with band energies (28 atoms, 48 k-points, bands at 4 k-points): 11 s on 16 vCPUs (AMD EPYC).", "Our DFT code, r²SCAN DFPT Γ-point phonons, permittivity and Born charges with their ground state (28 atoms, 24 k-points, further k-points of its own for the field's response): 81 s on 16 vCPUs (AMD EPYC).", "pydefect, finite-size charge corrections, 29 runs: 2 to 3 s each on 4 vCPUs, summing to 66 s.", "Its runs, timed or not, include those on the perfect crystal, and the semilocal search for the defect's structures."]}}